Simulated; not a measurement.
{"formula": "IrBrCl2", "space_group": "C2/m", "property": "electric field gradients and quadrupole couplings", "method": {"name": "r²SCAN+rVV10", "program": "dft", "known_error": "These runs use's own PAW data, which differ from the ground state's."}, "notes": ["The gradients are for atoms at rest. Vzz is the tensor's principal value of largest size. A coupling is the size of eQVzz/h, for the isotope's tabulated quadrupole moment Q (Stone, IAEA, INDC(NDS)-0833, 2021).", "Spin–orbit coupling is left out, which can move the gradients at and beside Ir. In our tests it moved some heavy elements' by next to nothing, and Bi's in Bi₂Se₃ by over half.", "The remaining notes are on the crystal's structure and ground state.", "In our tests on compounds of Rh, Ir, Pd, Pt or Au with oxygen or a halogen, the gap in r²SCAN+rVV10 was typically 30 to 50% narrower than HSE06's, which may itself be too wide."], "structure": {"cell": {"a": 6.059, "b": 10.79, "c": 6.012, "beta": 107.44}, "sites": [["Ir", "4g", 0, 0.1688, 0], ["Br", "4i", 0.2281, 0, 0.2421], ["Cl", "8j", 0.2443, 0.3227, 0.2268]], "relaxed_in": "r²SCAN+rVV10", "starting_structure": "a calculated one, made by putting other elements into a structure from the Materials Project or the Crystallography Open Database and relaxing it with the learned potential PET-OMat"}, "values": {"sites": {"Ir": {"Vzz_1e21_V_per_m2": 3.38, "asymmetry": 0.42, "Vzz_axis": "at 62° to its shortest bond (to Cl)", "isotope": "191Ir", "quadrupole_coupling_size_MHz": 66.6, "highest_NQR_line_MHz": 34.3}, "Br": {"Vzz_1e21_V_per_m2": -48.1, "asymmetry": 0.32, "isotope": "79Br", "quadrupole_coupling_size_MHz": 359, "highest_NQR_line_MHz": 183}, "Cl": {"Vzz_1e21_V_per_m2": -21.8, "asymmetry": 0.43, "isotope": "35Cl", "quadrupole_coupling_size_MHz": 43.1, "highest_NQR_line_MHz": 22.2}}}, "ground_state": {"method": "r²SCAN+rVV10", "program": "dft", "energy_above_hull_meV_per_atom": 2, "magnetic_order": "none"}, "notes_on_the_results": {"notes": ["By Löwdin's projections in the DFT code, Ir's d orbitals hold 7.72 electrons, and dxy + dx²−y² − (dxz + dyz)/2 − dz² is −0.02, with z along the axis of Vzz. These counts move charge from anions to cations, so they compare only between sites with like neighbours, and to about 0.03 electron. A positive imbalance makes Vzz more positive, but uneven p orbitals, which aren't counted, often outweigh it.", "The gradient at Ir is less sure than the known error says."]}, "run_times": {"this_property": ["r²SCAN+rVV10 single point with electric field gradients (8 atoms, 6×6×6 k-mesh): 18 s on 4 vCPUs (Intel Xeon).", "r²SCAN+rVV10 single point (8 atoms, 6×6×6 k-mesh): 24 s on 4 vCPUs (Intel Xeon).", "Together these used 2.8 vCPU-minutes."]}}